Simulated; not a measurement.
{"formula": "V5Fe", "space_group": "Cmmm", "property": "magnetic ground state among collinear orders", "method": {"name": "r²SCAN", "program": "dft", "known_error": "On metals of V to Ni other than oxides and halides in our tests, it told rightly whether a magnet has a net moment or is an antiferromagnet in 82 of 96, made strong magnets' net moments 14% too large on average, and gave moments to 13 of 22 that have no magnetic order. Its competing phases and elements may have used any of our builds. Put on one zero, their energies agreed within 0.13 meV per atom in nine of ten, but about one magnetic run in fifty ended in another state."}, "notes": ["The moments are spins alone, and a site's is that within a sphere whose radius is about 0.4 of its atom's shortest bond.", "A label such as V1 counts that element's sites, in the structure's order.", "The polarisation is averaged over about 0.1 eV.", "Moments that are too large can reverse the polarisation's sign, as they do in iron.", "r²SCAN puts the magnetic metals Cr, Fe and Co too low in energy beside many of their compounds, so one that has been made can seem unstable, most of all where that element is among its competing phases.", "In our tests r²SCAN made most magnetic metals' net moments too large, a few by over half. A weak moment can be several times too large, and even a large one may not be real."], "caution": "Some of these results are doubtful; see the notes after them.", "structure": {"cell": {"a": 4.159, "b": 8.862, "c": 4.116}, "sites": [["V", "2a", 0, 0, 0], ["V", "4i", 0, 0.3356, 0], ["V", "4j", 0, 0.1622, 0.5], ["Fe", "2c", 0.5, 0, 0.5]], "relaxed_in": "r²SCAN", "starting_structure": "a calculated one from the Open Quantum Materials Database"}, "values": {"magnetic_order": "ferrimagnetic", "kind_of_order_is_decided_in_this_method": true, "net_moment_μB_per_formula_unit": 0.02, "magnetisation_T": 0.003, "site_moments_μB": {"V1": -0.54, "V2": 0.32, "V3": 0.41, "Fe": -1.19}, "spin_polarisation_at_fermi_level_percent": 13, "list_of_orders": [{"order": "parallel spins on V1 and Fe with V2 and V3 opposed", "energy_meV_per_magnetic_atom": 0}, {"order": "spins opposed in all of the V1–V3 pairs at 2.51 Å, all of the Fe–V3 pairs at 2.53 Å and all of the V3–V3 pairs at 2.60 Å", "energy_meV_per_magnetic_atom": 5.4}, {"order": "spins opposed in all of the Fe–V3 pairs at 2.53 Å and none of the V3–V3 pairs at 2.60 Å (0.2 μB on only 2/3 of the V and 0.5 μB on Fe)", "energy_meV_per_magnetic_atom": 11.4}]}, "ground_state": {"method": "r²SCAN", "program": "dft", "energy_above_hull_meV_per_atom": 9}, "notes_on_the_results": {"notes": ["By their coarse meshes of k-points, the list's energies can be several meV off.", "This is the lowest state found from 47 collinear starts. The list's distances and energies, per magnetic atom, are from rougher runs with fewer k-points, on the structure relaxed from parallel spins. With the two compared states relaxed and with the full k-points, the best other state whose large spins aren't parallel lies 5.8 meV per magnetic atom higher. The list leaves out further states, from +11.4 up. The atoms that count as magnetic here are 1/5 of the V and all of the Fe."]}}